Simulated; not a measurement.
{"formula": "PbTe", "space_group": "I4/mmm", "property": "refractive index and optical absorption", "method": {"name": "r²SCAN+rVV10 by independent particles, moved to HSE06's gap, without excitons, local fields, phonons or spin–orbit coupling", "program": "dft", "known_error": "In our test on PbTe, whose gap spin–orbit coupling nearly closes, this method falsely made it a solar cell of 28% efficiency."}, "notes": ["Local fields would lower the index and the absorption most for light polarised perpendicular to its layers. In our tests on four layered semiconductors, that index less the one within the layers was 0.2 to 0.6 too high, so a large birefringence may be half the real one, and a small one many times too small or of the wrong sign. If p, d or f levels of Pb and Te form a band edge, spin–orbit coupling mixes them, which can brighten a weak or forbidden transition, though not one that parity forbids, and can shrink the spread between polarisations.", "Coordinates of k are in the reciprocal axes of the conventional cell.", "The remaining notes are on the crystal's structure and ground state.", "Without spin–orbit coupling, the gap in r²SCAN+rVV10 of a compound of Pb, Bi or Po can be far wider than the real one, as it is in PbTe and Bi₂Te₃.", "With spin–orbit coupling a gap in r²SCAN+rVV10 is usually too narrow, so it needn't be nearer the real one than the gap without."], "caution": "Some of these results are doubtful; see the notes after them.", "structure": {"cell": {"a": 4.616, "c": 13.652}, "sites": [["Pb", "4e", 0, 0, 0.1415], ["Te", "4e", 0, 0, 0.3598]], "relaxed_in": "r²SCAN+rVV10", "starting_structure": "a calculated one from the Alexandria database"}, "values": {"refractive_index_at_long_wavelengths": 4.1, "electronic_permittivity": 17.0, "refractive_index_at_589_nm": 7.04, "refractive_index_at_589_nm_by_polarisation": {"across c": 8.27, "along c": 4.57}, "birefringence_at_long_wavelengths": 0.819, "birefringence_at_589_nm": 3.704, "abbe_number": null, "onset_of_direct_absorption_at_1_per_μm_eV": 1.73, "onset_above_band_gap_eV": 1.3, "onset_of_direct_absorption_at_10_per_μm_eV": 1.95, "direct_absorption_at_589_nm_per_μm": 33, "efficiency_of_an_ideal_solar_cell_0.5_μm_thick_by_direct_absorption_percent": 4.4}, "measured": ["Measured on PbTe (Fm-3m): electronic permittivity 33 (300 K).", "Measured on PbTe (Fm-3m): electronic permittivity 32.8.", "Measured on PbTe (NaCl type, Fm-3m): electronic permittivity 32.8 (300 K).", "Measured on PbTe (Fm-3m): refractive index 5.66 (at 10000 nm, 300 K).", "Measured on PbTe (Fm-3m): refractive index 5.48 (at 18520 nm).", "Measured on PbTe (rock salt, Fm-3m): refractive index 5.7 (300 K).", "Measured on PbTe (Fm-3m): refractive index 5.5 (at 10600 nm, 298 K).", "Measured on PbTe (Fm-3m): refractive index 5.5 (infrared).", "Measured on PbTe (Fm-3m): refractive index 5.7 (infrared).", "Measured on PbTe (Fm-3m): refractive index 5.76 (at 8266 nm)."], "ground_state": {"method": "r²SCAN+rVV10", "program": "dft", "energy_above_hull_meV_per_atom": 105, "magnetic_order": "none"}, "notes_on_the_results": {"notes": ["Spin–orbit coupling takes much of HSE06's least direct gap, so this spectrum, which lacks it, may be far from the real one.", "Every transition is moved up by 0.28 eV, which makes the least direct gap 1.19 eV, as in HSE06. The band gap in HSE06 is 0.43 eV, and without phonons nothing is absorbed between the two.", "The transition across r²SCAN+rVV10's least direct gap, at a point near k = (0.17, 0.16, 1), is weak: its Kane energy 2|p|²/m is 0.13 eV, as a mean over polarisations (0.00 across c and 0.39 along c). The first transition at that point whose mean Kane energy is 1 eV or more lies 1.48 eV higher.", "Direct absorption that is under 1 per μm, but can still matter in a thick piece, begins at the least direct gap of 1.19 eV.", "Some polarisation reaches 1 per μm at 1.21 eV, and at 1.73 eV all of them do, a spread of 0.52 eV. By axis, it is first reached at 1.73 eV across c and 1.21 eV along c. In between, the strongest absorption falls back to 0.99 per μm, at 1.72 eV.", "Up to 8 eV, the mean ε₂, smoothed by 0.1 eV, has peaks of 47 at 2.4 eV and 5.9 at 6.9 eV.", "Light of 589 nm lies above the direct gap, so the index there is the real part of a complex one, which we haven't tested and which can change fast with the wavelength. The mean index doesn't rise from 656 nm to 486, where it is 6.00 and 5.18, so it has no Abbe number.", "The mean indices, the absorption, its onsets and the efficiency are from n and k averaged over the three principal polarisations, whose permittivities are the eigenvalues of the complex tensor. The electronic permittivity is the mean of those eigenvalues in the static limit, and so needn't be the mean index squared. At 589 nm the three polarisations have indices of 4.57, 8.27 and 8.27, and coefficients 4πk/λ of 4.3, 47 and 47 per μm. Where the polarisations differ much, a real film or powder can be far from their mean, depending on its grains' size and orientation.", "Sunlight (AM1.5G) offers 66.8 mA/cm² above the band gap of 0.43 eV, of which a film 500 nm thick on a mirror, with no reflection at its front, absorbs 29.4 by direct transitions. With only the radiative loss of a perfect absorber with that gap, a film's efficiency would be 4.4%. With so indirect a gap a real film also absorbs with a phonon's help, as silicon does, and could be far more efficient.", "Spin–orbit coupling, which is left out, narrows the least direct gap by 0.59 eV, and may move the onsets by as much. A solar cell's efficiency could be far from this one.", "Spin–orbit coupling may invert these bands, which would make this spectrum's edge false.", "The onsets share the error of HSE06's gap. In our tests on 27 semiconductors to which it gave under 1 eV, HSE06 missed the measured gap by 0.2 eV on average.", "The remaining notes are on the crystal's structure and ground state.", "The crystal lies 105 meV per atom above another structure of this formula, a measured one (COD 9011358) in space group Fm-3m."]}, "run_times": {"this_property": ["HSE06 single point with band energies (4 atoms, 147 k-points, bands at 7 k-points): 15 s on 16 vCPUs (AMD EPYC).", "r²SCAN+rVV10 single point with independent-particle optics (4 atoms, 243 k-points, 56 bands, k·p interpolation between the k-points): 31 s on 4 vCPUs (AMD EPYC).", "r²SCAN+rVV10 single point with independent-particle optics (4 atoms, 243 k-points, 1 k-point for the optics, 8 empty bands): 14 s on 4 vCPUs (AMD EPYC).", "Together these used 7.0 vCPU-minutes."]}}